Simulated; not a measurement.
{"formula": "Ca2PdGa3", "space_group": "Cm", "property": "Bader charges", "method": {"name": "r²SCAN, with Bader's analysis of the density", "program": "our DFT code", "known_error": "In our tests on over 100 crystals, our DFT code's and VASP's mean charges of an element differed by 0.01 e in the median, and by about 0.3 e at most, in perchlorates, where our DFT code's match a calculation with all the electrons."}, "notes": ["Sites are numbered by element in the order of the structure's list, and are given only where an element's atoms differ by 0.05 e or more.", "A Bader charge is not an oxidation state: in a salt it's usually smaller, and in an alloy it also counts how the atoms share the space.", "Our own script averages the atoms' charges, and gives any maximum of the density on a bond between two like atoms of a non-metal or metalloid to those atoms.", "Electrons between the atoms, as in an electride, count as an atom's unless the density has a maximum there."], "structure": {"cell": {"a": 10.496, "b": 4.382, "c": 7.226, "beta": 131.72}, "sites": [["Ca", "2a", 0, 0, 0], ["Ca", "2a", 0.1028, 0, 0.6024], ["Pd", "2a", 0.3905, 0, 0.5858], ["Ga", "2a", 0.3851, 0, 0.2047], ["Ga", "2a", 0.7062, 0, 0.0125], ["Ga", "2a", 0.7217, 0, 0.4071]], "relaxed_in": "r²SCAN", "starting_structure": "a calculated one from the Alexandria database"}, "values": {"mean_charges_e": {"Ca": 1.37, "Pd": -1.19, "Ga": -0.52}, "charges_of_unlike_sites_e": {"Ga1": -0.56, "Ga2": -0.62, "Ga3": -0.37}, "mean_basin_volumes_Å3": {"Ca": 14.1, "Pd": 26.4, "Ga": 23.2}}, "ground_state": {"method": "r²SCAN", "program": "our DFT code", "energy_above_hull_meV_per_atom": 0, "magnetic_order": "none"}, "run_times": {"this_property": ["Our DFT code, r²SCAN single point with Bader charges (6 atoms, 768 k-points): 55 s on 4 vCPUs (AMD EPYC)."]}}